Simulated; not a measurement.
{"material": "amorphous SiO₂/largely crystalline HfO₂ with an oxide layer of 75% P and 25% Sr", "family": "dipole layers between amorphous silica and largely crystalline hafnia", "design": {"dopant": "Sr", "codopant": "P", "share": 75}, "added_cations_1e14_per_cm2": {"P": 5.44, "Sr": 1.81}, "method": "Learned potentials made this structure. NEP89 quenched the two films, and PET-MAD relaxed them, and then, with every mass set to 25 u, melted the middle of the stack at 5000 K, held it at 3200 K for 4.5 ps, cooled it to 1400 K in 9 ps and then to 100 K, and relaxed it. r²SCAN at 500 eV (PAW, Γ point, dipole correction) then relaxed it for up to 12 steps, towards 0.12 eV/Å. Atoms tagged 0 stayed where the potentials put them, and those tagged 2 moved as one body. The undoped stacks' and crystalline oxides' values were calculated beforehand in the DFT code, with the same PAW files. A threshold shift is the vacuum step of a blank, which is the same stack with a layer of HfO₂, less this stack's. In trials with P alone, no chain of bonds joined the silica to the hafnia in 3 of 16 cells. The shift of such a cell is that of two separate faces with the oxide between them, and not of a bonded gate stack.", "check_against_measurements": "This method missed its check: for six elements, differences between mean shifts were 0.32 V off, where 0.25 was allowed and predicting no change gives 0.44. That supports a large change's direction, and not its size. The other quantities are unchecked. No measured shift was compared for P. Measured with Sr alone, in other stacks: the most negative of five caps of unknown dose (Kirsch et al., Applied Physics Letters, 2008), whose shifts were 0.25 to 0.6 V in size (Sivasubramani et al., VLSI Symposium 2007).", "limits": "There is no silicon channel, gate metal or fixed charge, and the layer was put at the interface by hand. The potentials have no explicit long-range electrostatics. PET-MAD's energies favour large dipoles more than r²SCAN's do, so it probably exaggerates differences between layers. The slab's free faces can set its gap. The melt's height is fixed by an assumed volume for each oxide, which the added thickness mostly repeats.", "note": "This is one small glass. Its step scatters from glass to glass by 0.6 to 1.2 V, depending on the layer, so only the mean of many is a prediction. A state's shares are as the DFT code divides it among the atoms, and another division would give other shares.", "zero_of_the_shifts": "The blank only adds HfO₂ to HfO₂, which should shift nothing, yet its vacuum step lies 0.26 ± 0.05 V from that of the stack with no layer, for an unknown cause. So the zero of these shifts is unsure by about that much, and those from the blank were mostly more negative than the measured ones.", "threshold_shift_of_all_cells_V": {"mean": -0.526, "standard_error": 0.096, "cells": 126, "mean_from_the_stack_with_no_layer": -0.262}, "r2SCAN": {"vacuum_step_hafnia_less_silica_eV": -2.091, "slab_gap_eV": 3.344, "highest_filled_state_shares": {"O": 0.94, "Si": 0.0, "Hf": 0.01, "P": 0.05, "Sr": 0.0}, "lowest_empty_state_shares": {"O": 0.42, "Si": 0.0, "Hf": 0.57, "P": 0.0, "Sr": 0.0}, "threshold_shift_V": 1.175, "largest_force_left_eV_per_angstrom": 0.088, "dopants": {"P": {"effective_coordination_number": 3.88, "oxygen_bond_angstrom": 1.537, "share_of_its_oxygens_on_Si": 0.0, "share_of_its_oxygens_on_Hf": 0.68}, "Sr": {"effective_coordination_number": 5.55, "oxygen_bond_angstrom": 2.556, "share_of_its_oxygens_on_Si": 0.09, "share_of_its_oxygens_on_Hf": 0.64}}, "Si_O_Si_bridges": 48, "oxygens_on_one_Si": 0, "O_O_bonds": 0}, "structure_from_the_learned_potentials": {"cell_angstrom": [10.5, 10.5, 31.0], "elements": "O O O O O O O O O O Si O O Si O Si O Si Si Si O O Si O Si Si O O O O O O O O O Si Si Si Si O O O O Si Si Si Si O O O O O O Si O Si Si Si O Si Si O O O Si O O O O O O O O O Hf O O Hf O O O O Hf Hf O Hf Hf O O O O O O O Hf Hf Hf O O O Hf O O O O Hf O O O O O Hf Hf O O O O Hf O O O Hf Hf O O Hf Hf O O O Hf O Hf O O Hf Hf O Hf O Hf O O O O O O P P P O O O O P O Sr Sr P O O O O O O P O O O", "tags": "1111110101100110011011001100011111101000000011001010110101000101010000002122121222221111211211111221122111122212122222112121221122222111112122111111111111111111111111111", "positions_angstrom": [[4.458, 6.634, 13.173], [1.095, 8.912, 19.392], [9.538, 10.338, 11.251], [1.458, 0.34, 10.146], [10.172, 4.902, 11.31], [3.675, 2.45, 17.441], [4.453, 9.65, 7.177], [10.069, 1.028, 13.625], [8.537, 1.467, 6.728], [8.699, 7.02, 11.203], [3.535, 5.504, 12.389], [7.376, 3.233, 5.415], [0.946, 4.693, 7.417], [3.568, 2.367, 12.78], [5.766, 0.112, 10.995], [6.876, 3.673, 9.339], [5.668, 2.308, 6.94], [5.876, 0.208, 12.615], [1.711, 1.898, 10.523], [7.638, 4.477, 6.456], [7.613, 4.669, 10.394], [6.965, 2.123, 9.831], [7.037, 1.801, 6.201], [3.736, 7.984, 9.236], [0.594, 2.271, 13.17], [10.431, 10.299, 9.916], [4.227, 7.091, 6.829], [0.634, 2.072, 7.009], [2.06, 8.692, 7.31], [7.136, 7.315, 13.221], [3.91, 3.967, 12.866], [3.889, 5.782, 10.795], [7.482, 0.449, 12.939], [0.543, 2.269, 11.572], [9.924, 6.422, 13.395], [10.15, 5.696, 7.441], [8.716, 7.386, 12.82], [1.544, 3.213, 7.746], [5.978, 0.838, 9.588], [6.539, 0.26, 5.824], [0.088, 8.867, 9.143], [5.784, 6.479, 8.806], [7.687, 3.846, 7.954], [4.573, 2.698, 8.066], [5.645, 7.703, 12.725], [4.741, 6.939, 9.989], [0.469, 8.68, 7.561], [9.09, 5.178, 6.316], [5.62, 7.699, 11.099], [5.279, 3.87, 8.981], [5.376, 9.259, 13.189], [10.352, 9.984, 6.785], [3.139, 2.073, 11.243], [9.036, 10.453, 12.795], [9.738, 0.863, 8.916], [0.321, 5.208, 12.774], [5.798, 6.813, 7.199], [8.981, 5.598, 10.449], [4.536, 1.378, 9.022], [9.944, 0.983, 7.315], [3.575, 8.362, 7.647], [9.174, 8.904, 13.282], [6.461, 5.6, 6.37], [1.911, 5.636, 12.646], [6.073, 9.755, 7.04], [4.851, 1.408, 13.122], [9.519, 5.755, 8.934], [6.605, 8.215, 6.888], [3.15, 3.108, 7.406], [6.627, 10.364, 8.456], [1.504, 2.949, 9.334], [10.481, 7.232, 7.044], [4.666, 1.336, 23.767], [0.595, 1.168, 19.246], [1.164, 8.057, 25.157], [1.162, 9.311, 23.574], [3.07, 8.044, 21.102], [6.413, 5.472, 24.056], [3.139, 0.053, 17.47], [1.166, 6.586, 23.769], [6.412, 4.098, 25.527], [8.16, 9.313, 23.574], [9.914, 5.474, 24.057], [4.666, 2.805, 25.158], [9.848, 5.372, 16.275], [1.592, 1.42, 20.971], [0.898, 5.033, 17.483], [9.778, 5.113, 21.983], [8.164, 6.588, 23.767], [8.104, 4.474, 20.126], [10.488, 2.85, 21.166], [1.167, 4.06, 23.577], [3.141, 5.493, 21.973], [0.291, 9.087, 17.015], [1.267, 4.636, 21.272], [1.189, 8.612, 21.448], [9.38, 6.321, 20.272], [2.916, 1.658, 25.584], [2.914, 4.099, 25.535], [0.108, 4.704, 19.397], [8.467, 3.344, 21.692], [9.909, 1.659, 25.584], [2.916, 6.909, 25.585], [6.454, 2.824, 21.792], [7.597, 5.32, 17.282], [6.416, 4.858, 18.822], [8.388, 1.556, 20.422], [6.413, 9.349, 25.532], [8.164, 1.341, 23.758], [4.664, 6.588, 23.765], [2.437, 10.428, 21.888], [9.912, 0.223, 24.058], [4.672, 4.05, 21.42], [6.413, 6.907, 25.584], [9.914, 6.909, 25.583], [4.67, 9.312, 23.572], [4.661, 4.06, 23.576], [2.914, 0.223, 24.057], [0.433, 3.11, 17.406], [5.739, 8.38, 20.464], [1.163, 1.336, 23.774], [4.68, 7.057, 21.562], [4.666, 8.057, 25.156], [10.195, 0.074, 21.884], [2.914, 9.35, 25.526], [8.164, 2.807, 25.153], [9.819, 2.573, 18.962], [6.582, 0.169, 21.766], [8.164, 4.065, 23.571], [6.418, 1.656, 25.581], [8.163, 8.058, 25.158], [9.912, 4.101, 25.528], [6.416, 0.22, 24.056], [6.098, 5.515, 22.052], [7.753, 9.371, 19.469], [8.418, 9.856, 21.37], [6.39, 1.53, 20.178], [9.43, 8.087, 21.314], [1.164, 2.809, 25.161], [7.794, 5.294, 14.726], [2.915, 5.471, 24.061], [9.909, 9.35, 25.529], [5.33, 3.25, 19.698], [5.285, 0.722, 18.615], [0.924, 6.616, 20.872], [2.168, 1.988, 13.662], [4.887, 4.656, 17.449], [6.744, 8.213, 19.268], [7.763, 2.115, 16.906], [8.378, 4.91, 16.002], [4.862, 5.782, 19.985], [8.986, 1.3, 17.432], [0.22, 3.79, 13.634], [5.994, 8.174, 17.984], [3.829, 1.103, 18.309], [9.873, 7.246, 18.526], [3.652, 8.339, 18.557], [0.852, 0.823, 16.537], [0.564, 8.138, 18.127], [2.679, 4.398, 18.816], [2.703, 3.101, 21.412], [8.477, 3.298, 16.097], [2.614, 4.504, 16.415], [3.198, 1.305, 19.669], [6.722, 1.45, 16.135], [3.508, 4.044, 17.576], [7.428, 6.829, 19.55], [1.672, 7.088, 17.736], [7.358, 2.814, 18.289]]}, "structure_after_r2SCAN": {"cell_angstrom": [10.5, 10.5, 31.0], "elements": "O O O O O O O O O O Si O O Si O Si O Si Si Si O O Si O Si Si O O O O O O O O O Si Si Si Si O O O O Si Si Si Si O O O O O O Si O Si Si Si O Si Si O O O Si O O O O O O O O O Hf O O Hf O O O O Hf Hf O Hf Hf O O O O O O O Hf Hf Hf O O O Hf O O O O Hf O O O O O Hf Hf O O O O Hf O O O Hf Hf O O Hf Hf O O O Hf O Hf O O Hf Hf O Hf O Hf O O O O O O P P P O O O O P O Sr Sr P O O O O O O P O O O", "tags": "1111110101100110011011001100011111101000000011001010110101000101010000002122121222221111211211111221122111122212122222112121221122222111112122111111111111111111111111111", "positions_angstrom": [[4.437, 6.589, 13.185], [0.359, 7.81, 18.977], [9.531, 10.269, 11.219], [1.466, 0.328, 10.131], [10.17, 4.873, 11.306], [3.003, 1.327, 16.937], [4.453, 9.65, 7.177], [10.095, 0.916, 13.591], [8.537, 1.467, 6.728], [8.714, 6.996, 11.224], [3.513, 5.47, 12.382], [7.376, 3.233, 5.415], [0.946, 4.693, 7.417], [3.58, 2.331, 12.733], [5.787, 0.077, 10.984], [6.876, 3.673, 9.339], [5.668, 2.308, 6.94], [5.873, 0.155, 12.609], [1.715, 1.888, 10.508], [7.638, 4.477, 6.456], [7.61, 4.67, 10.395], [6.965, 2.123, 9.831], [7.037, 1.801, 6.201], [3.736, 7.984, 9.236], [0.623, 2.194, 13.158], [10.441, 10.295, 9.897], [4.227, 7.091, 6.829], [0.634, 2.072, 7.009], [2.06, 8.692, 7.31], [7.141, 7.225, 13.282], [3.889, 3.936, 12.843], [3.845, 5.785, 10.792], [7.492, 0.38, 12.923], [0.534, 2.224, 11.56], [9.848, 6.296, 13.459], [10.15, 5.696, 7.441], [8.706, 7.316, 12.84], [1.544, 3.213, 7.746], [5.978, 0.838, 9.588], [6.539, 0.26, 5.824], [0.088, 8.867, 9.143], [5.784, 6.479, 8.806], [7.687, 3.846, 7.954], [4.573, 2.698, 8.066], [5.652, 7.63, 12.743], [4.732, 6.923, 9.988], [0.469, 8.68, 7.561], [9.09, 5.178, 6.316], [5.65, 7.612, 11.119], [5.279, 3.87, 8.981], [5.392, 9.195, 13.164], [10.352, 9.984, 6.785], [3.153, 2.082, 11.19], [9.029, 10.387, 12.742], [9.738, 0.863, 8.916], [0.302, 5.137, 12.778], [5.798, 6.813, 7.199], [8.982, 5.577, 10.446], [4.536, 1.378, 9.022], [9.944, 0.983, 7.315], [3.575, 8.362, 7.647], [9.196, 8.847, 13.291], [6.461, 5.6, 6.37], [1.884, 5.607, 12.668], [6.073, 9.755, 7.04], [4.86, 1.375, 13.064], [9.519, 5.755, 8.934], [6.605, 8.215, 6.888], [3.15, 3.108, 7.406], [6.627, 10.364, 8.456], [1.504, 2.949, 9.334], [10.481, 7.232, 7.044], [3.889, 0.2, 23.324], [-0.309, 0.042, 18.782], [0.386, 6.922, 24.714], [0.384, 8.176, 23.13], [2.301, 6.914, 20.69], [5.635, 4.337, 23.613], [2.37, -1.054, 16.939], [0.389, 5.45, 23.326], [5.635, 2.962, 25.084], [7.383, 8.178, 23.131], [9.136, 4.339, 23.613], [3.888, 1.67, 24.715], [9.086, 4.333, 15.981], [0.766, 0.287, 20.47], [0.194, 3.89, 17.043], [8.985, 3.982, 21.544], [7.386, 5.453, 23.323], [7.364, 3.33, 19.648], [9.69, 1.728, 20.732], [0.389, 2.924, 23.134], [2.368, 4.35, 21.53], [-0.438, 7.948, 16.586], [0.482, 3.495, 20.844], [0.43, 7.471, 21.014], [8.62, 5.19, 19.83], [2.138, 0.522, 25.141], [2.136, 2.963, 25.092], [-0.627, 3.583, 18.951], [7.672, 2.214, 21.235], [9.131, 0.524, 25.141], [2.138, 5.774, 25.141], [5.66, 1.668, 21.361], [6.769, 4.324, 16.782], [5.67, 3.744, 18.346], [7.563, 0.451, 19.933], [5.636, 8.214, 25.089], [7.387, 0.205, 23.315], [3.886, 5.452, 23.322], [1.643, 9.324, 21.414], [9.134, -0.912, 23.614], [3.891, 2.895, 20.952], [5.635, 5.771, 25.14], [9.136, 5.773, 25.139], [3.892, 8.177, 23.128], [3.883, 2.925, 23.132], [2.136, -0.912, 23.613], [-0.32, 1.992, 16.937], [4.934, 7.235, 20.002], [0.385, 0.2, 23.33], [3.893, 5.894, 21.109], [3.888, 6.922, 24.713], [9.4, -1.031, 21.442], [2.136, 8.215, 25.082], [7.386, 1.672, 24.71], [8.984, 1.491, 18.45], [5.808, -0.987, 21.357], [7.386, 2.93, 23.128], [5.641, 0.521, 25.138], [7.385, 6.922, 24.714], [9.135, 2.965, 25.085], [5.638, -0.915, 23.613], [5.329, 4.368, 21.611], [6.95, 8.246, 19.048], [7.653, 8.699, 20.943], [5.584, 0.343, 19.78], [8.661, 6.952, 20.901], [0.386, 1.673, 24.718], [7.23, 4.518, 14.246], [2.137, 4.335, 23.618], [9.131, 8.215, 25.086], [4.591, 2.098, 19.246], [4.464, -0.447, 18.202], [0.153, 5.482, 20.456], [2.194, 1.896, 13.571], [4.163, 3.534, 16.978], [5.963, 7.072, 18.829], [6.981, 1.149, 16.336], [7.633, 3.981, 15.538], [4.093, 4.614, 19.547], [8.198, 0.305, 16.821], [0.22, 3.71, 13.621], [5.238, 7.013, 17.534], [3.039, -0.016, 17.804], [9.09, 6.204, 18.151], [2.901, 7.282, 18.099], [0.035, -0.32, 16.054], [-0.188, 7.024, 17.718], [1.971, 3.222, 18.356], [1.906, 1.959, 20.939], [7.631, 2.352, 15.505], [1.898, 3.388, 15.963], [2.316, 0.223, 19.106], [5.91, 0.474, 15.615], [2.794, 2.907, 17.108], [6.66, 5.704, 19.139], [0.905, 5.951, 17.368], [6.632, 1.815, 17.744]]}, "run_times": ["melt and quench of 2 cells with the learned potential PET-MAD, 64 runs (169 atoms): 3,320 to 8,867 s each on 4 vCPUs (AMD EPYC).", "r²SCAN relaxation, 127 runs (169 atoms): 142 to 1,340 s each on 16 vCPUs (AMD EPYC, Intel Xeon).", "HSE06 single point, 4 runs (169 atoms): 420 to 1,516 s each on 16 vCPUs (AMD EPYC, Intel Xeon)."]}